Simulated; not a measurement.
{"material": "amorphous SiO₂/largely crystalline HfO₂ with an oxide layer of 50% Ag and 50% Ba", "family": "dipole layers between amorphous silica and largely crystalline hafnia", "design": {"dopant": "Ag", "codopant": "Ba", "share": 50}, "added_cations_1e14_per_cm2": {"Ag": 3.63, "Ba": 3.63}, "method": "Learned potentials made this structure. NEP89 quenched the two films, and PET-MAD relaxed them, and then, with every mass set to 25 u, melted the middle of the stack at 5000 K, held it at 3200 K for 4.5 ps, cooled it to 1400 K in 9 ps and then to 100 K, and relaxed it. r²SCAN at 500 eV (PAW, Γ point, dipole correction) then relaxed it for up to 12 steps, towards 0.12 eV/Å. Atoms tagged 0 stayed where the potentials put them, and those tagged 2 moved as one body. The undoped stacks' and crystalline oxides' values were calculated beforehand in the DFT code, with the same PAW files. A threshold shift is the vacuum step of a blank, which is the same stack with a layer of HfO₂, less this stack's.", "check_against_measurements": "This method missed its check: for six elements, differences between mean shifts were 0.32 V off, where 0.25 was allowed and predicting no change gives 0.44. That supports a large change's direction, and not its size. The other quantities are unchecked. No measured shift was compared for Ag. No measured shift was compared for Ba.", "limits": "There is no silicon channel, gate metal or fixed charge, and the layer was put at the interface by hand. The potentials have no explicit long-range electrostatics. PET-MAD's energies favour large dipoles more than r²SCAN's do, so it probably exaggerates differences between layers. The slab's free faces can set its gap. The melt's height is fixed by an assumed volume for each oxide, which the added thickness mostly repeats.", "note": "This is one small glass. Its step scatters from glass to glass by 0.6 to 1.2 V, depending on the layer, so only the mean of many is a prediction. A state's shares are as the DFT code divides it among the atoms, and another division would give other shares.", "zero_of_the_shifts": "The blank only adds HfO₂ to HfO₂, which should shift nothing, yet its vacuum step lies 0.26 ± 0.05 V from that of the stack with no layer, for an unknown cause. So the zero of these shifts is unsure by about that much, and those from the blank were mostly more negative than the measured ones.", "threshold_shift_of_all_cells_V": {"mean": -1.157, "standard_error": 0.089, "cells": 121, "mean_from_the_stack_with_no_layer": -0.899}, "r2SCAN": {"vacuum_step_hafnia_less_silica_eV": -1.438, "slab_gap_eV": 2.295, "highest_filled_state_shares": {"O": 0.51, "Si": 0.02, "Hf": 0.0, "Ba": 0.01, "Ag": 0.47}, "lowest_empty_state_shares": {"O": 0.46, "Si": 0.02, "Hf": 0.27, "Ba": 0.05, "Ag": 0.2}, "threshold_shift_V": 0.149, "largest_force_left_eV_per_angstrom": 0.36, "dopants": {"Ag": {"effective_coordination_number": 2.58, "oxygen_bond_angstrom": 2.236, "share_of_its_oxygens_on_Si": 1.0, "share_of_its_oxygens_on_Hf": 0.2}, "Ba": {"effective_coordination_number": 5.38, "oxygen_bond_angstrom": 2.722, "share_of_its_oxygens_on_Si": 0.68, "share_of_its_oxygens_on_Hf": 0.42}}, "Si_O_Si_bridges": 40, "oxygens_on_one_Si": 16, "O_O_bonds": 0}, "structure_from_the_learned_potentials": {"cell_angstrom": [10.5, 10.5, 29.0], "elements": "O O O Si O Si Si Si Si O O O Si O O Si O O Si O Si O O Si O Si O Si O Si O O O O O Si O O Si O Si O O O O O O Si O O O O O O O Si O Si Si Si Si O Si O O O O O Si O O O O Hf O Hf Hf O O O O O O O O O Hf Hf O O O Hf O Hf O O O O Hf O Hf O O O Hf O Hf Hf O O O O Hf Hf Hf O Hf Hf O Hf O O O Hf Hf Hf O O O Hf O Hf O O O O O O O O Hf O O O Ba Ag Ag Ba O Ag O O Ba O O O Ba Ag", "tags": "10100111100101111100001100001000111111010101001000010001111010110101010022122122122221112121112222212211211121221221111211112212122111212111122211111111111111", "positions_angstrom": [[1.88, 7.294, 10.425], [8.64, 5.703, 7.504], [2.02, 9.778, 9.213], [5.654, 4.928, 6.694], [6.681, 10.021, 8.803], [5.882, 0.899, 9.093], [8.371, 6.454, 10.506], [2.139, 6.543, 15.202], [0.888, 6.05, 10.104], [6.353, 4.644, 8.14], [8.553, 8.902, 7.386], [1.507, 4.555, 10.447], [1.719, 0.686, 8.485], [10.026, 0.749, 12.925], [6.896, 0.029, 14.022], [0.321, 1.998, 13.563], [3.9, 3.477, 9.99], [2.194, 5.133, 16.023], [2.967, 1.622, 5.916], [2.766, 3.223, 5.605], [8.082, 9.222, 8.883], [2.188, 3.916, 7.974], [7.894, 7.648, 9.491], [2.338, 3.462, 9.519], [8.873, 7.211, 5.357], [7.969, 4.474, 8.351], [9.904, 9.843, 5.345], [2.728, 4.519, 6.558], [5.377, 9.26, 12.344], [0.227, 0.651, 5.886], [0.451, 7.987, 6.726], [4.494, 1.259, 5.422], [4.851, 5.67, 15.82], [9.022, 9.929, 9.953], [8.27, 4.885, 9.872], [2.667, 8.288, 9.401], [3.767, 1.509, 14.348], [6.323, 2.151, 10.064], [8.563, 2.838, 5.963], [1.78, 2.16, 12.691], [8.208, 5.837, 5.933], [5.986, 4.141, 11.737], [2.876, 1.287, 7.51], [10.014, 3.401, 13.21], [8.455, 3.114, 7.577], [5.592, 3.574, 5.829], [10.009, 6.451, 10.824], [9.53, 8.482, 6.172], [0.432, 0.506, 7.501], [6.58, 5.996, 5.886], [1.726, 0.815, 5.224], [3.113, 10.469, 12.085], [4.114, 5.325, 6.82], [0.811, 6.047, 8.512], [7.326, 1.817, 5.548], [4.315, 9.815, 11.216], [4.493, 2.12, 12.084], [10.182, 6.908, 16.601], [3.215, 1.435, 12.861], [1.43, 6.865, 7.26], [5.196, 3.011, 10.931], [1.761, 5.754, 6.109], [5.771, 9.394, 14.034], [1.621, 1.947, 9.579], [8.563, 4.352, 5.277], [6.275, 7.867, 14.473], [5.712, 1.647, 7.661], [4.01, 8.466, 10.313], [5.797, 2.002, 6.09], [4.629, 0.359, 9.99], [2.737, 7.598, 7.891], [9.898, 2.016, 5.582], [8.218, 3.057, 21.963], [9.692, 10.056, 23.348], [1.589, 9.824, 17.995], [9.694, 3.056, 23.348], [1.855, 8.306, 22.244], [4.504, 4.576, 19.375], [0.488, 4.804, 23.715], [2.968, 6.556, 21.96], [6.473, 6.952, 17.839], [5.689, 6.558, 21.766], [8.547, 1.308, 23.776], [3.296, 4.806, 23.774], [8.216, 6.56, 21.964], [0.843, 6.942, 17.827], [5.581, 2.901, 19.26], [2.716, 8.182, 18.297], [0.487, 8.307, 23.718], [10.155, 1.605, 18.828], [5.688, 10.057, 21.767], [5.018, 7.623, 16.201], [4.971, 3.046, 17.276], [0.334, 6.346, 19.722], [0.442, 3.056, 21.76], [5.736, 1.306, 23.723], [2.97, 3.057, 21.959], [8.548, 8.309, 23.776], [4.442, 3.055, 23.35], [4.566, 1.199, 19.346], [7.105, 1.308, 22.252], [3.295, 1.307, 23.773], [4.588, 9.467, 15.108], [1.773, 1.298, 20.171], [7.107, 4.808, 22.25], [4.103, 8.241, 19.977], [5.338, 6.517, 19.637], [0.58, 10.257, 19.605], [0.439, 10.055, 21.761], [6.928, 4.961, 19.97], [0.44, 6.557, 21.761], [8.548, 4.809, 23.775], [7.964, 8.355, 18.342], [7.103, 8.308, 22.253], [1.857, 4.805, 22.244], [9.321, 5.51, 16.739], [3.721, 4.64, 17.287], [5.311, 9.87, 19.513], [8.94, 6.777, 19.21], [4.439, 10.056, 23.351], [6.74, 8.301, 20.078], [7.535, 2.979, 18.084], [1.706, 4.926, 20.147], [8.241, 4.913, 18.414], [1.856, 1.307, 22.244], [9.692, 6.557, 23.347], [4.416, 9.185, 17.734], [5.737, 4.806, 23.72], [0.529, 7.003, 15.225], [4.44, 6.555, 23.35], [5.691, 3.056, 21.766], [8.221, 1.098, 18.634], [6.916, 10.134, 18.009], [2.625, 6.396, 13.681], [3.294, 8.306, 23.772], [3.886, 6.518, 18.129], [0.487, 1.308, 23.715], [7.058, 1.355, 20.134], [2.196, 3.292, 17.952], [9.182, 9.776, 19.207], [1.025, 3.072, 19.473], [2.967, 10.057, 21.96], [8.216, 10.058, 21.964], [5.735, 8.306, 23.725], [2.902, 1.006, 16.601], [8.139, 3.822, 12.277], [10.056, 1.238, 10.72], [5.048, 6.423, 12.505], [1.375, 8.224, 20.044], [1.089, 4.886, 13.219], [2.906, 7.702, 16.107], [9.14, 8.129, 16.73], [8.802, 9.111, 12.68], [7.63, 6.637, 11.886], [0.68, 1.862, 15.132], [9.9, 4.406, 19.279], [6.078, 2.388, 14.618], [0.141, 3.759, 16.034]]}, "structure_after_r2SCAN": {"cell_angstrom": [10.5, 10.5, 29.0], "elements": "O O O Si O Si Si Si Si O O O Si O O Si O O Si O Si O O Si O Si O Si O Si O O O O O Si O O Si O Si O O O O O O Si O O O O O O O Si O Si Si Si Si O Si O O O O O Si O O O O Hf O Hf Hf O O O O O O O O O Hf Hf O O O Hf O Hf O O O O Hf O Hf O O O Hf O Hf Hf O O O O Hf Hf Hf O Hf Hf O Hf O O O Hf Hf Hf O O O Hf O Hf O O O O O O O O Hf O O O Ba Ag Ag Ba O Ag O O Ba O O O Ba Ag", "tags": "10100111100101111100001100001000111111010101001000010001111010110101010022122122122221112121112222212211211121221221111211112212122111212111122211111111111111", "positions_angstrom": [[1.879, 7.309, 10.409], [8.64, 5.703, 7.504], [2.041, 9.773, 9.193], [5.654, 4.928, 6.694], [6.681, 10.021, 8.803], [5.87, 0.884, 9.067], [8.358, 6.453, 10.51], [1.664, 6.468, 14.695], [0.884, 6.067, 10.103], [6.353, 4.644, 8.14], [8.553, 8.902, 7.386], [1.486, 4.557, 10.424], [1.719, 0.686, 8.485], [10.018, 0.258, 12.978], [6.529, 0.061, 14.213], [0.173, 1.66, 13.319], [3.852, 3.469, 9.958], [1.683, 5.066, 15.536], [2.967, 1.622, 5.916], [2.766, 3.223, 5.605], [8.082, 9.222, 8.883], [2.188, 3.916, 7.974], [7.892, 7.658, 9.512], [2.284, 3.43, 9.501], [8.873, 7.211, 5.357], [7.969, 4.474, 8.351], [9.904, 9.843, 5.345], [2.728, 4.519, 6.558], [5.54, 9.261, 12.13], [0.227, 0.651, 5.886], [0.451, 7.987, 6.726], [4.494, 1.259, 5.422], [4.362, 5.584, 15.286], [9.083, 9.97, 9.843], [8.261, 4.876, 9.874], [2.665, 8.285, 9.375], [3.638, 1.261, 14.239], [6.26, 2.123, 10.084], [8.563, 2.838, 5.963], [1.667, 1.848, 12.572], [8.208, 5.837, 5.933], [5.818, 4.071, 11.784], [2.876, 1.287, 7.51], [9.855, 2.905, 12.584], [8.455, 3.114, 7.577], [5.592, 3.574, 5.829], [9.994, 6.446, 10.822], [9.53, 8.482, 6.172], [0.432, 0.506, 7.501], [6.58, 5.996, 5.886], [1.726, 0.815, 5.224], [3.134, 10.252, 11.957], [4.114, 5.325, 6.82], [0.811, 6.047, 8.512], [7.326, 1.817, 5.548], [4.38, 9.737, 11.071], [4.353, 2.012, 12.011], [9.72, 6.823, 16.092], [3.126, 1.195, 12.741], [1.43, 6.865, 7.26], [5.082, 2.944, 10.913], [1.761, 5.754, 6.109], [5.586, 9.328, 13.852], [1.594, 1.932, 9.573], [8.563, 4.352, 5.277], [6.213, 7.88, 14.426], [5.712, 1.647, 7.661], [4.074, 8.384, 10.194], [5.797, 2.002, 6.09], [4.577, 0.329, 9.878], [2.737, 7.598, 7.891], [9.898, 2.016, 5.582], [7.709, 2.999, 21.433], [9.183, 9.998, 22.817], [1.055, 9.732, 17.479], [9.184, 2.998, 22.817], [1.345, 8.248, 21.714], [3.978, 4.534, 18.916], [-0.022, 4.746, 23.185], [2.458, 6.498, 21.43], [6.071, 6.729, 17.38], [5.179, 6.5, 21.236], [8.037, 1.249, 23.246], [2.786, 4.748, 23.244], [7.707, 6.501, 21.433], [0.352, 6.832, 17.319], [5.093, 2.876, 18.798], [2.193, 8.11, 17.772], [-0.022, 8.249, 23.188], [9.611, 1.536, 18.324], [5.178, 9.998, 21.236], [4.533, 7.5, 15.755], [4.45, 3.02, 16.835], [-0.202, 6.278, 19.211], [-0.068, 2.997, 21.229], [5.227, 1.248, 23.192], [2.461, 2.998, 21.429], [8.038, 8.25, 23.246], [3.932, 2.997, 22.82], [4.092, 1.152, 18.872], [6.596, 1.25, 21.721], [2.785, 1.249, 23.243], [4.096, 9.017, 14.414], [1.238, 1.237, 19.634], [6.597, 4.749, 21.719], [3.592, 8.172, 19.456], [4.843, 6.448, 19.134], [0.043, 10.189, 19.077], [-0.071, 9.997, 21.23], [6.42, 4.846, 19.479], [-0.07, 6.499, 21.231], [8.039, 4.751, 23.245], [7.457, 8.298, 17.781], [6.594, 8.25, 21.723], [1.348, 4.747, 21.714], [8.801, 5.46, 16.188], [3.182, 4.584, 16.814], [4.806, 9.799, 18.993], [8.426, 6.742, 18.687], [3.929, 9.998, 22.82], [6.233, 8.245, 19.531], [7.012, 2.944, 17.525], [1.168, 4.866, 19.638], [7.674, 4.911, 17.874], [1.346, 1.249, 21.713], [9.183, 6.499, 22.817], [3.913, 9.128, 17.212], [5.227, 4.748, 23.19], [0.034, 6.927, 14.691], [3.93, 6.497, 22.82], [5.182, 2.998, 21.235], [7.691, 1.047, 18.06], [6.382, 10.06, 17.497], [2.198, 6.282, 13.21], [2.785, 8.248, 23.242], [3.448, 6.472, 17.589], [-0.022, 1.249, 23.185], [6.599, 1.327, 19.602], [1.676, 3.282, 17.506], [8.651, 9.711, 18.651], [0.457, 3.023, 18.974], [2.457, 9.999, 21.43], [7.706, 9.999, 21.433], [5.226, 8.248, 23.195], [2.473, 1.016, 16.348], [7.946, 3.639, 12.086], [9.351, 1.327, 10.801], [4.866, 6.403, 12.323], [0.856, 8.154, 19.523], [0.836, 4.531, 12.862], [2.371, 7.616, 15.648], [8.725, 8.088, 16.212], [8.75, 8.693, 13.195], [7.572, 6.545, 11.878], [0.377, 1.921, 14.9], [9.357, 4.377, 18.724], [5.786, 2.487, 14.464], [-0.494, 3.73, 15.499]]}, "run_times": ["melt and quench of 2 cells with the learned potential PET-MAD, 64 runs (158 atoms): 1,926 to 5,491 s each on 4 vCPUs (AMD EPYC, Intel Xeon).", "r²SCAN relaxation, 122 runs (158 atoms): 113 to 1,238 s each on 16 vCPUs (AMD EPYC, Intel Xeon).", "HSE06 single point, 3 runs (158 atoms): 436 to 869 s each on 16 vCPUs (AMD EPYC, Intel Xeon)."]}